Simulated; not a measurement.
{"formula": "Ti6O11(OH)2", "space_group": "C2/m", "property": "Bader charges", "method": {"name": "r²SCAN, with Bader's analysis of the density", "program": "our DFT code", "known_error": "In our tests on over 100 crystals, our DFT code's and VASP's mean charges of an element differed by 0.01 e in the median, and by about 0.3 e at most, in perchlorates, where our DFT code's match a calculation with all the electrons."}, "notes": ["Sites are numbered by element in the order of the structure's list, and are given only where an element's atoms differ by 0.05 e or more.", "A Bader charge is not an oxidation state: in a salt it's usually smaller, and in an alloy it also counts how the atoms share the space.", "Our own script averages the atoms' charges, and gives any maximum of the density on a bond between two like atoms of a non-metal or metalloid to those atoms.", "The remaining notes are on the crystal's structure and ground state.", "In a wide-gap oxide of Ti, V, Nb, Ta, Mo or W, the gap in r²SCAN is typically 0 to 15% below the measured edge of absorption, by our tests."], "values": {"mean_charges_e": {"Ti": 2.34, "O": -1.18, "H": 0.64}, "charges_of_unlike_sites_e": {"O1": -1.07, "O2": -1.24, "O3": -1.11, "O4": -1.07, "O5": -1.27, "O6": -1.26, "O7": -1.19}, "mean_basin_volumes_Å3": {"Ti": 7.1, "O": 15.0, "H": 2.2}}, "structure": {"cell": {"a": 14.744, "b": 3.732, "c": 9.311, "beta": 97.46}, "sites": [["Ti", "4i", 0.1147, 0, 0.0914], ["Ti", "4i", 0.1656, 0, 0.4473], ["Ti", "4i", 0.2284, 0, 0.7712], ["O", "2a", 0, 0, 0], ["O", "4i", 0.0636, 0, 0.3009], ["O", "4i", 0.1249, 0, 0.6178], ["O", "4i", 0.1703, 0, 0.9233], ["O", "4i", 0.237, 0, 0.2505], ["O", "4i", 0.2971, 0, 0.5654], ["O", "4i", 0.357, 0, 0.8747], ["H", "4i", 0.0009, 0, 0.6859]], "relaxed_in": "r²SCAN", "starting_structure": "a calculated one from the Materials Project"}, "ground_state": {"method": "r²SCAN", "program": "our DFT code", "energy_above_hull_meV_per_atom": 36, "magnetic_order": "none"}, "notes_on_the_results": {"notes": ["The basins leave out 5% of the cell, where the density is under 0.001 electrons per bohr³."]}, "run_times": {"this_property": ["Our DFT code, r²SCAN single point with Bader charges (21 atoms, 150 k-points): 17 s on 16 vCPUs (AMD EPYC)."]}}